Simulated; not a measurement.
{"formula": "Cu2CoSnS4", "space_group": "I-42m", "property": "a magnetic insulator's quasiparticle gap, and each spin's band edges", "method": {"name": "spin-polarised G₀W₀, starting from the crystal as relaxed in r²SCAN", "program": "VASP 6.6.1; our DFT code", "settings": {"start": "r²SCAN+U"}, "as_run": ["The shifts are those of like states in self-consistent r²SCAN+U, at the edges' k-points and others near them in energy. That run has a U of 4 eV, starts from the collinear filling of the d orbitals, and tries no other."], "by_quantity": ["band gap, least direct gap: G₀W₀ from r²SCAN+U", "band gap: G₀W₀ from r²SCAN+U with spin–orbit coupling"], "spin_orbit_shift_from": {"band gap": "r²SCAN+U"}, "in_general": "One step of many-body perturbation theory corrects each spin's band edges, in the ground state's magnetic order. Multiplets and phonons are left out, as is spin–orbit coupling unless named. Against 15 magnets' measured, mostly optical gaps, G₀W₀ from r²SCAN missed by 0.35 eV on average. From HSE06 it was near for Mn²⁺, and otherwise 0.8–1.8 eV too wide. In one more, nearly gapless in r²SCAN, both were far too narrow. VASP calculates every self-energy. Our own scripts extrapolate its results in mesh and basis, carry the basis's effect from state to state by a fit, interpolate between k-points, and add spin–orbit shifts from r²SCAN+U, or else PBEsol+U.", "caveats": ["In tests on several magnets, a second GW code with other pseudopotentials gave gaps up to 0.6 eV wider or narrower, which the stated numerical error doesn't cover."]}, "caution": "Some of these results are doubtful; see the notes after them.", "structure": {"cell": {"a": 5.382, "c": 10.712}, "sites": [["Cu", "4d", 0, 0.5, 0.25], ["Co", "2a", 0, 0, 0], ["Sn", "2b", 0, 0, 0.5], ["S", "8i", 0.2369, 0.2369, 0.1315]], "relaxed_in": "r²SCAN", "starting_structure": "a measured one from the Crystallography Open Database"}, "values": {"band_gap_by_G₀W₀_from_r²SCAN+U_in_eV": 1.07, "least_direct_gap_within_one_spin_by_G₀W₀_from_r²SCAN+U_in_eV": 1.07, "splitting_of_the_conduction_edge_between_the_spins_by_G₀W₀_from_r²SCAN+U_in_eV": 0, "splitting_of_the_valence_edge_between_the_spins_by_G₀W₀_from_r²SCAN+U_in_eV": 0, "edges_in_opposite_spins_by_G₀W₀_from_r²SCAN+U": false, "band_gap_of_the_r²SCAN+U_run_from_which_G₀W₀_starts_in_eV": 0.73, "margin_from_the_conduction_edge_up_to_the_lowest_empty_d_level_by_G₀W₀_from_r²SCAN+U_in_eV": 0.7, "band_gap_by_G₀W₀_from_r²SCAN+U_with_spin–orbit_coupling_in_eV": 1.06, "splitting_of_the_conduction_edge_between_the_spins_by_G₀W₀_from_r²SCAN+U_with_spin–orbit_coupling_in_eV": 0, "margin_from_the_conduction_edge_up_to_the_lowest_empty_d_level_by_G₀W₀_from_r²SCAN+U_with_spin–orbit_coupling_in_eV": 0.67}, "notes_on_the_results": {"notes": ["G₀W₀ from r²SCAN+U, by VASP, on its structure and magnetic order from r²SCAN, with the screening's full dependence on frequency and without spin–orbit coupling or phonons. The start has a U of 3.5 eV on Co, on which the result depends. G₀W₀'s self-energy takes that term's place.", "Band gap by G₀W₀: 1.07 eV, direct. That is in the zone of the magnetic cell, which is twice as large as the crystal's primitive cell and folds its bands. Other k-points, in another valley or along a flat band, lie so near an edge in energy that whether the gap is direct is too close to tell. In r²SCAN the conduction-band bottom lies elsewhere.", "By their charge within the atoms' spheres, the states at the top are 48% Cu d and 24% S p, and those at the bottom 20% S p, 17% S s and 12% Sn s. At the k-points that were calculated, the lowest empty level with 35% or more of its charge in d orbitals lies 0.70 eV above the bottom. It has 55% in them, with most on Co. In r²SCAN+U that margin is 0.79 eV. In these runs r²SCAN+U's own gap is 0.73 eV. The electrons' permittivity ε∞, in the RPA on r²SCAN+U's orbitals, is 11.4 on the finest mesh, and 15.6 on the one before. The quasiparticles' weights Z are 0.69 at the top and 0.76 at the bottom.", "Convergence: meshes of 3 and 8 k-points, with the screening and the empty bands cut off at 100 eV, put the two edge states 1.04 eV apart. Extrapolating the mesh changes that by +0.02 eV, and extrapolating the basis by +0.01 eV. These steps are numerical, and only their sum is G₀W₀'s gap. The basis's effect was found on a coarse mesh, in the chemical cell with parallel spins, with cutoffs of up to 360 eV, and carried to these states by a fit on their orbitals. The gap's numerical error is about ±0.17 eV, mostly from the basis.", "With spin–orbit coupling and the spins along c, the gap is 1.06 eV and the lowest empty d level lies 0.67 eV above the bottom. The shifts are those of like states in self-consistent r²SCAN+U, at the edges' k-points and others near them in energy. That run has a U of 4 eV, starts from the collinear filling of the d orbitals, and tries no other."], "on_the_method": {"caveats": ["Its least direct gap is in the zone of its magnetic cell, which is larger than the crystal's primitive cell and folds its bands, so an indirect gap can appear direct.", "The gap's numerical error is about ±0.17 eV, mostly from the basis."], "uncertainty_of_the_calculation": {"band gap": "0.17 eV"}}}, "run_times": {"this_calculation": ["Our DFT code, r²SCAN single point with band energies (16 atoms, 128 k-points, bands at 1 k-point, spin-polarised): 22 s on 16 vCPUs (AMD EPYC)."]}}